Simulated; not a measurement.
{"formula": "CsNa2CeBr6", "space_group": "R3", "property": "magnetic ground state among collinear orders", "method": {"name": "r²SCAN+U (U = 1 eV on Ce)", "program": "dft", "known_error": "On oxides and halides of Ce and uranium we have tested it on only two measured magnets, which are too few to give its error."}, "notes": ["The moments are spins alone, and a site's is that within a sphere whose radius is about 0.4 of its atom's shortest bond.", "The electrons with a U may settle in several states, and this is the lowest that a search found in this cell. The moment on Ce is the spin alone, without the orbital moment, which opposes the spin and is usually larger.", "In our tests on UO₂, CeO₂ and CeF₃, the gap in r²SCAN+U was about 1 to 3 eV too narrow (against the measured gaps in Chen and Kaltsoyannis, J. Phys. Chem. C 126, 11426, 2022; Lukens et al., Chemical Science, 2023; and Itoh et al., Journal of Luminescence, 2009)."], "caution": "Some of these results are doubtful; see the notes after them.", "structure": {"cell": {"a": 7.704, "c": 21.013}, "sites": [["Cs", "3a", 0, 0, 0], ["Na", "3a", 0, 0, 0.2121], ["Na", "3a", 0, 0, 0.7297], ["Ce", "3a", 0, 0, 0.5361], ["Br", "9b", -0.0012, 0.3314, 0.1348], ["Br", "9b", 0.1175, 0.7728, 0.2955]], "relaxed_in": "r²SCAN+U (U = 1 eV on Ce)", "starting_structure": "a calculated one from the Alexandria database"}, "values": {"magnetic_order": "ferromagnetic", "kind_of_order_is_decided_in_this_method": false, "net_moment_μB_per_formula_unit": 1.0, "magnetisation_T": 0.032, "site_moments_μB": {"Ce": 1.01}}, "ground_state": {"method": "r²SCAN+U", "program": "dft", "energy_above_hull_meV_per_atom": 37}, "notes_on_the_results": {"notes": ["The magnetic order is undecided, since the lowest states are too close to rank with confidence. One of them has opposed spins and no net moment, and the values are for another. The spins lie 7.7 Å or more apart and hardly couple, so they would be paramagnetic at all but the lowest temperatures.", "This is the lowest state found from five collinear starts. With the full k-points, and relaxed only where that promised a gain, the best other state, in which the share of Ce–Ce pairs that are opposed is 2/3 at 7.70 Å and 1/3 at 8.30 Å, lies within 0.1 meV per Ce of it."]}}